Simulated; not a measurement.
{"formula": "RbAuGeS3", "space_group": "C2/m", "property": "spin–orbit splittings at the band edges", "method": {"name": "r²SCAN with spin–orbit coupling", "program": "dft", "known_error": "In our tests on 11 semiconductors with no atom heavier than tellurium, r²SCAN's split-off energies were typically 5% under the measured ones (in Carrier and Wei, arXiv:cond-mat/0403409), while its gaps are usually too narrow, and its spin splittings have had only one test against measurement (Sakano et al., arXiv:1205.3005)."}, "notes": ["The bands, and so the gap, were made self-consistent with spin–orbit coupling, with no atom moved.", "The crystal has an inversion, which with time reversal keeps every level twofold, so no band's spins are split.", "Coordinates of k are in the reciprocal axes of the conventional cell.", "The remaining notes are on the crystal's structure and ground state.", "The gap in r²SCAN+rVV10 is typically 20 to 30% too narrow, by our tests."], "structure": {"cell": {"a": 12.872, "b": 7.139, "c": 7.715, "beta": 111.9}, "sites": [["Rb", "4i", 0.1542, 0, 0.7361], ["Au", "4g", 0, 0.2306, 0], ["Ge", "4i", 0.429, 0, 0.6163], ["S", "4i", 0.3832, 0, 0.3019], ["S", "8j", 0.127, 0.2353, 0.3029]], "relaxed_in": "r²SCAN+rVV10", "starting_structure": "a calculated one from the Alexandria database"}, "values": {"r²SCAN_gap_without_the_coupling_eV": 1.84, "r²SCAN_gap_with_the_coupling_eV": 1.78, "valence_top_at": "Γ", "conduction_bottom_at": "zone-boundary point k = (0, 0, 0.5)", "valence_spin_splitting_meV": 0, "valence_spin_splitting_coefficient_α_eV_Å": 0, "conduction_spin_splitting_meV": 0, "conduction_spin_splitting_coefficient_α_eV_Å": 0}, "ground_state": {"method": "r²SCAN+rVV10", "program": "dft", "energy_above_hull_meV_per_atom": 7, "magnetic_order": "none"}, "notes_on_the_results": {"notes": ["Without the coupling, neither edge is a threefold level that lies clear of the other bands, so no split-off energy is given."]}, "run_times": {"this_property": ["r²SCAN single point, 2 runs (12 atoms): 8 s (30 k-points) and 25 s (120 k-points) on 4 vCPUs (Intel Xeon).", "r²SCAN single point with band energies (12 atoms, 30 k-points, bands at 76 k-points): 9 s on 16 vCPUs (Intel Xeon).", "r²SCAN single point with band energies, 2 runs (12 atoms, 30 k-points): 14 s (bands at 21 k-points) and 14 s (bands at 11 k-points) on 4 vCPUs (Intel Xeon).", "r²SCAN+SOC single point with band energies (12 atoms, 30 k-points, with a search for the band edges over many further k-points): 10 s on 16 vCPUs (AMD EPYC).", "Together these used 9.1 vCPU-minutes."]}}